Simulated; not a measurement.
{"formula": "Ba2Pt6SnAs", "space_group": "C2/m", "property": "orbital make-up of the electronic states", "method": {"name": "r²SCAN, with Löwdin's projections of the states", "program": "our DFT code", "known_error": "In our tests on 61 crystals, our DFT code and VASP agreed within 0.05 eV on a centre and 1 point on a share nine times in ten, but another choice of orbitals often changes a share by 10 to 60% of itself, and typically moves a centre by 0.1 eV, or by 0.3 for an early metal's d and 0.7 for a metal's p."}, "notes": ["Our DFT code projects the states on free atoms' orbitals, made orthogonal by Löwdin's method, and our own script averages over energy, so counts and shares are approximate.", "A shell's centre is the mean energy of the middle 80% of its filled states, over all its element's atoms, and its marks are the means around their 10% and 90% points. Its count includes its share of the bonds, so a formally empty shell has one too.", "Energies are from the Fermi level, and states are counted down to −12 eV, or −17 for Ba 5p, Sn 5s, Sn 5p, As 4s and As 4p. A shell may have gaps between its marks, so its centre is a mean and needn't be a level. Weight in a distant band can pull a mark far out, and the centre too.", "Densities of states are of both spins, and are converged to about 5%, except beside narrow peaks and in dips. Those at the Fermi level are averaged over about 0.1 eV, so beside a steep edge they take in its tail.", "The rest of the states lies in shells that aren't named, such as most elements' outer s, or in no orbital, as between the atoms. Most metals' empty p shells aren't projected on, so their neighbours' counts and shares take in part of that weight.", "The empty d shell of Ba is projected on for the shares, and not for the counts.", "The d shell of Ba is wide enough to take in part of the neighbours' states, so its weight at the Fermi level can be too high.", "These states are calculated without spin–orbit coupling, which would split Ba 5p, Pt 5d and Sn 5p."], "values": {"filled_shells": {"Ba 5p": {"electrons_per_atom": 6.0, "centre_eV": -13.45, "lower_mark_eV": -13.6, "upper_mark_eV": -12.8}, "Pt 5d": {"electrons_per_atom": 9.1, "centre_eV": -3.13, "lower_mark_eV": -5.2, "upper_mark_eV": -1.5}, "Sn 5s": {"electrons_per_atom": 1.4, "centre_eV": -8.5, "lower_mark_eV": -9.5, "upper_mark_eV": -3.8}, "Sn 5p": {"electrons_per_atom": 2.9, "centre_eV": -3.71, "lower_mark_eV": -6.8, "upper_mark_eV": -1.0}, "As 4s": {"electrons_per_atom": 1.6, "centre_eV": -12.36, "lower_mark_eV": -13.6, "upper_mark_eV": -5.9}, "As 4p": {"electrons_per_atom": 3.7, "centre_eV": -4.74, "lower_mark_eV": -7.6, "upper_mark_eV": -1.1}}, "states_at_the_fermi_level_per_eV_per_atom": 0.32, "mean_states_per_eV_per_atom_in_ranges_from_the_fermi_level": {"−1.5 to 0 eV": 0.51, "−0.3 to 0 eV": 0.37, "0 to 0.3 eV": 0.38, "0 to 1.5 eV": 0.42}, "shares_at_the_fermi_level_percent": {"Pt 5d": 46, "Sn 5p": 11, "Ba 5d": 11, "As 4p": 11, "As 4s": 1, "Sn 5s": 1, "the rest": 20}, "states_at_the_fermi_level_per_eV_per_atom_of_its_element": {"Ba 5d": 0.17, "Pt 5d": 0.24, "Sn 5s": 0.021, "Sn 5p": 0.35, "As 4s": 0.045, "As 4p": 0.34}}, "structure": {"cell": {"a": 12.423, "b": 5.686, "c": 8.467, "beta": 129.7}, "sites": [["Ba", "4i", 0.2497, 0, 0.8057], ["Pt", "4i", 0.2514, 0, 0.3736], ["Pt", "8j", 0.0361, 0.2492, 0.2961], ["Sn", "2a", 0, 0, 0], ["As", "2d", 0, 0.5, 0.5]], "relaxed_in": "r²SCAN", "starting_structure": "a calculated one from the Alexandria database"}, "ground_state": {"method": "r²SCAN", "program": "our DFT code", "energy_above_hull_meV_per_atom": 56, "magnetic_order": "none"}, "notes_on_the_results": {"notes": ["Within 1.5 eV of the Fermi level the density of states, per eV and atom and averaged over about 0.1 eV, is highest (1.28) at the lower end of that range. Within 1.5 eV of the Fermi level it is lowest (0.24) at −0.50 eV."]}, "run_times": {"this_property": ["Our DFT code, r²SCAN single point with density of states, 2 runs (10 atoms, 7×7×7 k-mesh, 14×14×14 k-mesh for the density of states): 75 to 78 s each on 16 vCPUs (AMD EPYC).", "Of these, the runs added for the analysis of the shells (methods run: r²SCAN) used 21 vCPU-minutes.", "Of these, the runs added for the analysis of the Fermi level (methods run: r²SCAN) used 20 vCPU-minutes.", "A calculation may also rest on runs that weren't added for it."]}}